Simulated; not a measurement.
{"formula": "GeO2", "space_group": "Pna2_1", "property": "dielectric response", "method": {"name": "r²SCAN perturbation theory, at 0 K", "program": "dft", "known_error": "In our tests against measurements, in r²SCAN, electronic permittivities of main-group and closed-shell compounds were typically 4% too high (65 crystals), and static ones under 20 were 4% off (85, mostly measured at room temperature)."}, "notes": ["The indices and the reflectance, at normal incidence, hold well below the gap and above the vibrations, and the polarisability is by Clausius and Mossotti's relation. A single permittivity is a mean over directions, and the single index and the reflectance follow from the mean electronic permittivity. The principal indices are listed lowest first, and the birefringence is their spread.", "Tensors have x along a and y in the plane of a and b, and a Born tensor is that of the atom at its site's listed position, with a row for each direction of the field. An element's sites are numbered in the structure's order.", "The listed frequencies are harmonic, at Γ and transverse, with each degenerate set given once. Stability away from Γ wasn't calculated.", "The static permittivity is for a cell that keeps its shape, so it leaves out any part from a piezoelectric strain.", "The remaining notes are on the crystal's structure and ground state.", "The gap in r²SCAN is typically 20 to 30% too narrow, by our tests."], "values": {"static_permittivity": 5.08, "electronic_permittivity": 2.69, "ionic_permittivity": 2.39, "refractive_index": 1.64, "principal_refractive_indices": [1.635, 1.637, 1.646], "birefringence": 0.011, "reflectance_below_the_gap": 0.059, "electronic_polarisability_Å3_per_formula_unit": 3.97, "static_permittivity_tensor": [[5.56, 0, 0], [0, 4.49, 0], [0, 0, 5.19]], "electronic_permittivity_tensor": [[2.71, 0, 0], [0, 2.67, 0], [0, 0, 2.68]], "born_charges_e": [{"site": "Ge", "mean": 3.35, "tensor": [[3.4, -0.4, -0.06], [0.5, 3.29, -0.54], [0.13, 0.49, 3.36]]}, {"site": "O1", "mean": -1.68, "tensor": [[-1.08, -0.06, 0.17], [-0.28, -1.65, 0.78], [0.28, 0.8, -2.31]]}, {"site": "O2", "mean": -1.67, "tensor": [[-2.33, 0.8, -0.03], [0.77, -1.64, -0.04], [0.01, -0.04, -1.05]]}], "infrared_active_frequencies_cm-1": [98, 135, 178, 189, 209, 222, 245, 265, 288, 290, 316, 332, 424, 508, 551, 553, 566, 581, 835, 839, 860, 861, 937, 951], "permittivity_that_each_adds": [0.03, 0.12, 0.02, 0.05, 0.01, 0.08, 0.14, 0.34, 0.35, 0.08, 0.2, 0.01, 0.01, 0.05, 0.03, 0.12, 0.15, 0.0, 0.03, 0.22, 0.16, 0.18, 0.0, 0.0], "other_optical_frequencies_cm-1": [88, 111, 181, 283, 318, 471, 581, 853, 941], "highest_polar_longitudinal_frequency_cm-1": 965}, "measured": ["Measured on GeO2 (P42/mnm): electronic permittivity 4.1 (in the basal plane).", "Measured on GeO2 (P42/mnm): electronic permittivity 4.4 (along c).", "Measured on GeO2 (rutile-type, P42/mnm): highest zone-centre phonon 873 cm⁻¹ (300 K, micro-Raman spectroscopy).", "Measured on GeO2 (rutile, P42/mnm): highest zone-centre phonon 870 cm⁻¹ (single crystal, B2g, Raman).", "Measured on GeO2 (amorphous): refractive index 1.571.", "Measured on GeO2 (quartz, P3121): refractive index 1.735.", "Measured on GeO2 (hexagonal, P3121): size of the birefringence 0.04.", "Measured on GeO2 (phase not stated): static permittivity 7.44 (in the basal plane, 298 K, infrared).", "Measured on GeO2 (P42/mnm): static permittivity 14.5 (single crystal, in the basal plane, infrared reflectance)."], "structure": {"cell": {"a": 5.147, "b": 7.116, "c": 5.051}, "sites": [["Ge", "4a", 0.0668, 0.1247, 0], ["O", "4a", 0.0287, 0.08, 0.3379], ["O", "4a", 0.1111, 0.674, 0.4196]], "relaxed_in": "r²SCAN", "starting_structure": "a calculated one from the Alexandria database"}, "ground_state": {"method": "r²SCAN", "program": "dft", "energy_above_hull_meV_per_atom": 73, "magnetic_order": "none"}, "notes_on_the_results": {"notes": ["Of the 2.39 that the ions add to the mean permittivity, 0.35 comes from the vibration at 288 cm⁻¹ (kinetic energy 57% Ge and 43% O), 0.34 from that at 265 cm⁻¹ (58% O and 42% Ge) and 0.22 from that at 839 cm⁻¹ (89% O and 11% Ge). The lowest vibration that adds 0.1 or more is at 135 cm⁻¹ (65% O and 35% Ge), and adds 0.12. The polar vibrations' mean frequency, weighted by what each adds and taken over inverse squares, is 295 cm⁻¹. That leaves out those under 135 cm⁻¹, which together add only 0.03.", "The lowest optical vibration's kinetic energy is 72% Ge and 28% O, and the highest one's 91% O.", "The remaining notes are on the crystal's structure and ground state.", "The crystal lies 73 meV per atom above another structure of this formula, one from the Materials Project in space group P4_2/mnm."]}, "run_times": {"this_property": ["r²SCAN DFPT Γ-point phonons, permittivity and Born charges with their ground state (12 atoms, 72 k-points, further k-points of its own for the field's response): 45 s on 16 vCPUs (Intel Xeon)."]}}